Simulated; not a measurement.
{"series": "C2H4* → CH2CH* + H* on Ir(111)", "what_changes": "the layer that covers the face", "about": "These values are gathered from the members' own records, and the series may have further members that aren't given here. A pair of members is compared in the methods that have both. The methods disagree on it if two put it in opposite orders, each by more than any stated margin, and it's otherwise too close to tell if one is within that margin. Signs are counted likewise. A percentage is null where the mean size is within the margin. Agreement between methods doesn't show that they're right.", "quantities": [{"quantity": "the top above the free molecule, in eV", "methods_and_checks": ["Plane-wave PAW DFT. rev-vdW-DF2 made the structures and vibrations, from starts that learned potentials proposed, and r²SCAN+rVV10, optB88-vdW and RPBE are single points on those structures. optB88-vdW is close kin to rev-vdW-DF2, so their agreement shows little. RPBE has no dispersion, so it binds large fragments too weakly, to the slab and to each other. A star marks what is adsorbed. Energies are electronic, with no zero-point energy unless they say so. PET-MAD ran with D3 dispersion. A covered cell keeps its whole layer, and no barrier to getting through that is counted. Against 15 barriers of small molecules on Ru, Rh, Ir and NiAl, derived from measurements (three are those of functionals that match molecular beams, one of them RPBE), the mean absolute error was 0.41 eV (46% of the mean size) in rev-vdW-DF2, 0.50 (55%) in r²SCAN+rVV10, 0.35 (39%) in optB88-vdW and 0.16 (18%) in RPBE. On average rev-vdW-DF2 put the 7 from the gas 0.56 eV (77%) too low, the 5 splittings on the surface 0.29 eV (31%) too low and the 3 recombinations 0.28 eV (22%) too high. In rev-vdW-DF2, 29 differences between them of over 0.2 eV (0.87 on average) were 58% off, and 86% had the right sign. So rev-vdW-DF2 missed our pass mark (0.2 eV and 25%, with differences under 50% off and 85% right in sign). RPBE met it. Trends between faces are barely tested. No measured case had a halogen, a precursor or a large ligand, or was on Mo or a silicide. That check is of clean faces. Among spectators only two values were checked, water's binding among O on Ru and CO's barrier to burning among O on Rh (with 0.44 of a layer, against the measured 0.5), and the mean absolute error was 0.18 eV (20% of the mean size) in rev-vdW-DF2, 0.33 (37%) in r²SCAN+rVV10, 0.18 (21%) in optB88-vdW and 0.27 (30%) in RPBE. These are too few for a pass."], "members": [{"member": "none", "rev-vdW-DF2": -1.11, "r²SCAN+rVV10": -1.4, "optB88-vdW": -0.95, "RPBE": -0.21}, {"member": "C*, 4 in the cell, or 3.9 a nm²", "note": "Its own record lists doubts.", "rev-vdW-DF2": -0.7, "r²SCAN+rVV10": -0.97, "optB88-vdW": -0.53, "RPBE": 0.26}, {"member": "CH3C*, 4 in the cell, or 3.9 a nm²", "note": "Its own record lists doubts.", "rev-vdW-DF2": -0.67, "r²SCAN+rVV10": -0.94, "optB88-vdW": -0.53, "RPBE": 0.42}, {"member": "CH*, 8 in the cell, or 7.8 a nm²", "note": "Its own record lists doubts.", "rev-vdW-DF2": -0.49, "r²SCAN+rVV10": -0.75, "optB88-vdW": -0.28, "RPBE": 0.65}], "agreement": {"margin": 0.05, "all methods but RPBE": {"on_each_member's_sign": {"agree": 4, "disagree": 0}, "on_each_pair's_order": {"agree": 5, "disagree": 0, "too_close_to_tell": 1}}, "all methods": {"on_each_member's_sign": {"agree": 1, "disagree": 3}, "on_each_pair's_order": {"agree": 5, "disagree": 0, "too_close_to_tell": 1}}, "r²SCAN+rVV10 against rev-vdW-DF2": {"on_each_member's_sign": {"agree": 4, "disagree": 0}, "on_each_pair's_order": {"agree": 5, "disagree": 0, "too_close_to_tell": 1}, "mean_difference": -0.272, "mean_absolute_difference_as_percent_of_the_mean_size": 36.7, "mean_absolute_difference_in_changes_between_members_as_percent_of_their_mean_size": 4.8}, "optB88-vdW against rev-vdW-DF2": {"on_each_member's_sign": {"agree": 4, "disagree": 0}, "on_each_pair's_order": {"agree": 5, "disagree": 0, "too_close_to_tell": 1}, "mean_difference": 0.17, "mean_absolute_difference_as_percent_of_the_mean_size": 22.9, "mean_absolute_difference_in_changes_between_members_as_percent_of_their_mean_size": 11.6}, "RPBE against rev-vdW-DF2": {"on_each_member's_sign": {"agree": 1, "disagree": 3}, "on_each_pair's_order": {"agree": 5, "disagree": 0, "too_close_to_tell": 1}, "mean_difference": 1.02, "mean_absolute_difference_as_percent_of_the_mean_size": 137.7, "mean_absolute_difference_in_changes_between_members_as_percent_of_their_mean_size": 45.0}}}]}